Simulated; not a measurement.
{"formula": "C16H26O2S2", "space_group": "P-1", "property": "orbital make-up of the electronic states", "method": {"name": "r²SCAN+rVV10, with Löwdin's projections of the states", "program": "our DFT code", "known_error": "In our tests on 61 crystals, our DFT code and VASP agreed within 0.05 eV on a centre and 1 point on a share nine times in ten, but another choice of orbitals often changes a share by 10 to 60% of itself, and typically moves a centre by 0.1 eV, or by 0.3 for an early metal's d and 0.7 for a metal's p."}, "notes": ["Our DFT code projects the states on free atoms' orbitals, made orthogonal by Löwdin's method, and our own script averages over energy, so counts and shares are approximate.", "A shell's centre is the mean energy of the middle 80% of its filled states, over all its element's atoms, and its marks are the means around their 10% and 90% points. Its count includes its share of the bonds, so a formally empty shell has one too.", "What a shell has below the lowest energy that is counted, as in the 2s bands of N, O and F, is left out, so its count can be short.", "Energies are from the valence-band top, and states are counted down to −12 eV. A shell may have gaps between its marks, so its centre is a mean and needn't be a level. Weight in a distant band can pull a mark far out, and the centre too.", "The shares of the highest filled and the lowest empty state are means over any states that are degenerate with them. Those within 0.3 eV can differ, since a flatter band nearby can outweigh that state.", "The rest of the states lies in shells that aren't named, such as most elements' outer s, or in no orbital, as between the atoms.", "The remaining notes are on the crystal's structure and ground state.", "In a crystal of molecules, the gap in r²SCAN+rVV10 was typically 35 to 45% narrower than by G₀W₀ in our tests."], "values": {"filled_shells": {"C 2p": {"electrons_per_atom": 3.0, "centre_eV": -4.69, "lower_mark_eV": -8.2, "upper_mark_eV": -1.8}, "H 1s": {"electrons_per_atom": 0.7, "centre_eV": -4.9, "lower_mark_eV": -8.4, "upper_mark_eV": -2.9}, "O 2p": {"electrons_per_atom": 4.8, "centre_eV": -2.61, "lower_mark_eV": -6.0, "upper_mark_eV": -0.1}, "S 3p": {"electrons_per_atom": 2.8, "centre_eV": -4.34, "lower_mark_eV": -7.9, "upper_mark_eV": -0.2}}, "shares_within_0.3_eV_of_the_valence_band_top_percent": {"O 2p": 47, "S 3p": 21, "C 2p": 19, "H 1s": 4, "the rest": 8}, "shares_within_0.3_eV_of_the_conduction_band_bottom_percent": {"C 2p": 78, "S 3p": 8, "H 1s": 5, "O 2p": 2, "the rest": 8}, "shares_of_the_highest_filled_state_percent": {"O 2p": 40, "C 2p": 31, "S 3p": 21, "H 1s": 3, "the rest": 6}, "shares_of_the_lowest_empty_state_percent": {"C 2p": 77, "S 3p": 7, "H 1s": 6, "O 2p": 2, "the rest": 8}}, "structure": {"cell": {"a": 5.767, "b": 6.419, "c": 10.821, "alpha": 82.47, "beta": 90.68, "gamma": 85.21}, "sites": [["C", "2i", 0.0271, 0.2799, 0.1501], ["C", "2i", 0.0173, 0.2991, 0.5701], ["C", "2i", 0.0337, 0.0851, 0.6443], ["C", "2i", 0.18, 0.5613, 0.4226], ["C", "2i", 0.197, 0.3626, 0.4922], ["C", "2i", 0.2189, 0.788, 0.843], ["C", "2i", 0.3299, 0.7666, 0.9732], ["C", "2i", 0.3668, 0.667, 0.7566], ["H", "2i", 0.0205, 0.4406, 0.1013], ["H", "2i", 0.1381, 0.9579, 0.3258], ["H", "2i", 0.1026, 0.2832, 0.2424], ["H", "2i", 0.1416, 0.1786, 0.0991], ["H", "2i", 0.1182, 0.9652, 0.5931], ["H", "2i", 0.2256, 0.8555, 0.0354], ["H", "2i", 0.2771, 0.6606, 0.6679], ["H", "2i", 0.3209, 0.611, 0.363], ["H", "2i", 0.3513, 0.2553, 0.4869], ["H", "2i", 0.3423, 0.6011, 1.0137], ["H", "2i", 0.4064, 0.504, 0.7999], ["H", "2i", 0.5047, 0.8198, 0.9711], ["H", "2i", 0.5301, 0.7381, 0.7383], ["O", "2i", 0.4519, 0.1202, 0.748], ["S", "2i", 0.2098, 0.0774, 0.7874]], "relaxed_in": "r²SCAN+rVV10", "starting_structure": "a measured one from the Crystallography Open Database"}, "ground_state": {"method": "r²SCAN+rVV10", "program": "our DFT code", "energy_above_hull_meV_per_atom": 118, "magnetic_order": "none"}, "notes_on_the_results": {"notes": ["The remaining notes are on the crystal's structure and ground state.", "Its volume ends 8% smaller than in the measured structure from which it began. The calculation leaves out thermal and zero-point expansion."]}, "run_times": {"this_property": ["Our DFT code, r²SCAN+rVV10 single point with density of states (46 atoms, 60 k-points, 540-point k-mesh for the density of states): 97 s on 16 vCPUs (AMD EPYC)."]}}